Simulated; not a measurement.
{"formula": "RuSb2", "space_group": "Pnnm", "property": "sound speeds, the Debye temperature, and rough estimates of the thermal conductivity", "method": {"name": "Christoffel's equation for sound, starting from the crystal as relaxed in PBE+D3", "program": "dft", "run_in": "PBE+D3", "by_quantity": ["Debye temperature, longitudinal speed of sound, transverse speed of sound: PBE+D3, from the elastic constants"], "in_general": "The elastic constants, from strained cells in the ground state's own method, give the speeds and the Debye temperature. Cahill's model gives the conductivity of a glass, and Slack's formula a rough one for the crystal, with no scattering calculated and the anharmonicity guessed from Poisson's ratio. In our test on 51 measured crystals, with r²SCAN's elastic constants, Slack's was typically off by a factor of 2.6, either way. The ground state's own program gives the stresses. Our own scripts fit the elastic constants to them, and apply the published formulas."}, "structure": {"cell": {"a": 5.967, "b": 6.679, "c": 3.176}, "sites": [["Ru", "2a", 0, 0, 0], ["Sb", "4g", 0.181, 0.3576, 0]], "relaxed_in": "PBE+D3", "starting_structure": "a measured one from the Crystallography Open Database"}, "values": {"longitudinal_sound_speed_of_a_polycrystal_in_km/s": 5.15, "shear_sound_speed_of_a_polycrystal_in_km/s": 3.04, "Debye_mean_of_the_sound_speeds_in_km/s": 3.33, "highest_sound_speed_in_any_direction_in_km/s": 5.87, "lowest_sound_speed_in_any_direction_in_km/s": 2.24, "acoustic_impedance_of_a_polycrystal_in_MRayl": 46.6, "Debye_temperature_from_the_elastic_constants_in_K": 358, "least_lattice_thermal_conductivity_at_300_K_by_Cahill's_model_in_W/(m_K)": 0.75, "lattice_thermal_conductivity_at_300_K_by_Slack's_formula_in_W/(m_K)": 23.6}, "notes_on_the_results": {"notes": ["Sound, from the elastic constants by the DFT code's PBE+D3: in a polycrystal 5.15 km/s lengthwise and 3.04 in shear, from a bulk modulus of 128 GPa, a shear modulus of 83.5 GPa and a density of 9.04 g/cm³. Its acoustic impedance is 46.6 MRayl.", "The three waves' speeds in km/s are 5.21, 3.67 and 3.22 along a; 5.74, 3.67 and 2.24 along b; 4.88, 3.22 and 2.24 along c. Over all directions they range from 2.24 to 5.87.", "Debye temperature: 358 K, from a mean speed of 3.33 km/s, which is over the single crystal's directions and weights the slowest waves most.", "Cahill's model gives 0.75 W/(m K) at 300 K for the conductivity that its lattice would have as a glass, which is roughly the least that it could have.", "Slack's formula gives 24 W/(m K) at 300 K, for 6 atoms in the primitive cell and a Grüneisen parameter of 1.42, which is only guessed from Poisson's ratio, 0.23. No scattering of phonons was calculated."]}, "run_times": {"this_calculation": ["PBE+D3 relaxation in a fixed cell for the elastic constants, 6 runs (6 atoms, 2,520 k-points): from 38 s to 85 s (both of those: 5 steps) on 16 vCPUs, summing to 5.1 min."]}}